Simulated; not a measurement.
{"formula": "Ba2Rh2GeSi", "space_group": "P4mm", "property": "one free layer's structure and bands, and the energy to peel it off the crystal", "method": {"name": "r²SCAN+rVV10", "program": "dft", "known_error": "In our tests its exfoliation energies lay within the wide scatter of measurements for three crystals and 35% under the one measurement for a fourth, and of gapless layers only graphene has been compared, whose work function it put 0.3 eV too low."}, "notes": ["Those differ slightly, which adds to the error of any difference between the runs, and can by itself fail a check.", "The layer is polar, so its work functions are for its lower face and then its upper one, by the heights in its structure.", "The layer's values leave out spin–orbit coupling.", "The layer was relaxed with about 14 Å of vacuum between its images, keeping its symmetry, and wasn't tested for distortions or unstable vibrations. Its cell is converged to about 0.3% by its stress, with any steps made between relaxations in fixed cells.", "The space group and the ground state are the bulk crystal's, as are the sizes of the errors in the later notes, though their warnings about the method hold for the layer too."], "caution": "Some of these results are doubtful; see the notes after them.", "values": {"exfoliation_energy_meV_per_Å2": 40.3, "exfoliation_energy_meV_per_atom": 115, "layer_band_gap_eV": 0.0, "layer_states_at_fermi_level_per_eV_per_atom": 0.68, "layer_work_function_eV": [2.67, 2.75], "layer_step_in_vacuum_level_eV": 0.08, "layer_magnetic_order": "none", "layer_thickness_between_outermost_nuclei_Å": 5.66, "layer_strain_when_freed_percent": 0.0, "layer_spacing_in_the_crystal_Å": 9.77, "shortest_contact_between_layers_Å": 4.97}, "structure": {"free_layer": {"layer_group_in_its_standard_setting": "p4mm", "cell": {"a": 4.137, "b": 4.137, "gamma": 90.0}, "columns": ["element", "x", "y", "height_Å"], "atoms": [["Ba", 0.5, 0.5, -2.829], ["Ba", 0.0, 0.0, 2.829], ["Rh", 0.0, 0.5, 0.036], ["Rh", 0.5, 0.0, 0.036], ["Ge", 0.0, 0.0, -1.3], ["Si", 0.5, 0.5, 1.186]], "relaxed_in": "r²SCAN+rVV10"}, "bulk_crystal": {"cell": {"a": 4.137, "c": 9.772}, "sites": [["Ba", "1a", 0, 0, 0], ["Ba", "1b", 0.5, 0.5, 0.4108], ["Rh", "2c", 0.5, 0, 0.7093], ["Ge", "1a", 0, 0, 0.5738], ["Si", "1b", 0.5, 0.5, 0.8258]], "relaxed_in": "r²SCAN+rVV10", "starting_structure": "a calculated one from the Open Quantum Materials Database"}}, "ground_state": {"method": "r²SCAN+rVV10", "program": "dft", "energy_above_hull_meV_per_atom": 0, "magnetic_order": "ferromagnetic", "kind_of_order_is_decided_in_this_method": false}, "notes_on_the_results": {"notes": ["The crystal's moments died in the free layer, and its values are without them. A run can lose moments even where they would lower its energy, so the layer may still be magnetic.", "The shortest contact between the crystal's layers is Ba–Ba, which may be partly a chemical bond, unlike those in the van der Waals crystals of our tests.", "The remaining notes are on the crystal's structure and ground state.", "The magnetic order is undecided, since a rougher run with opposed spins, which are slight within the atomic spheres, ended near or below parallel spins and wasn't followed up. DFT often gives a metal weak moments that the real one lacks, so this one's may not be real."]}, "run_times": {"this_property": ["r²SCAN+rVV10 single point, 2 runs (6 atoms, 1,372 k-points, spin-polarised): 20 to 64 s each on 16 vCPUs (AMD EPYC).", "r²SCAN+rVV10 single point, 2 runs (6 atoms, 196 k-points, spin-polarised, cell with vacuum): 2.2 to 2.6 min each on 4 vCPUs (AMD EPYC).", "r²SCAN+rVV10 relaxation in a fixed cell, 2 runs (6 atoms, 196 k-points, spin-polarised, cell with vacuum, 3 steps): 87 s to 1.9 min each on 16 vCPUs (AMD EPYC).", "r²SCAN+rVV10 single point with band energies, 2 runs (6 atoms, 196 k-points, bands at 96 k-points, cell with vacuum): 24 s and 96 s (spin-polarised) on 16 vCPUs (AMD EPYC).", "Together these used 2.1 vCPU-hours."]}}